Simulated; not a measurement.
{"subject": "A step of wet etching: the Hf–O bond of Hf(OH)₃–OSi(OH)₃, attacked in water by H₃O⁺ (hydrolysis), with 3 further water molecules", "context": "The cluster is a free molecule that stands for one site of a silicate of Hf, with no lattice to hold it. A metal starts with at most four neighbours here, fewer than it has in many solids, and so may react far more easily than its film. Its levels include its uptake of water, which is taken to be fast, so they aren't like for like with a nonmetal's. It can take up only the case's own few waters, which it shares with any second metal, so it may still have too few. The etchant is met in acid baths. Clusters and etchants are crossed systematically, so this needn't be a workable etch, and one step's rate isn't a film's etch rate.", "cluster_smiles": "O[Si](O)(O)[O:2][Hf:1]([OH])([OH])[OH]", "etchant_smiles": "[OH3+:3]", "numbered_atoms": "1 is the centre, 2 leaves it, and 3 or an atom like it attacks. Protons on N, O, S and halogens are free to move, so the names are of the starting forms.", "total_charge": 1, "method": {"search": "A learned potential (OrbMol-v2), with a correction for the solvent that we fitted to DFT, searched at random for the complexes, intermediates and saddles, with protons passing directly or by way of the other molecules. It kept only paths on which the named etchant breaks the named bond, though a water may bind the centre too, and which leave the cluster's other bonds whole. So an attack by another of the molecules, on another bond or on a capping group may be faster. It also left out structures with a further bridge to a metal, which can be much lower. Most of that search ran on a quicker network that we taught to copy the potential, which then refined the lowest. A second search tried more of the waters on each metal, and other ways of sharing them and their protons, at the minima and saddles of the likelier paths, and a third did so again at those that then seemed to decide the barrier. DFT converged those that seemed clearly lower, and ωB97M-V chose among them. B3LYP-D4 binds each of a metal's ligands about 10 kJ/mol more weakly than ωB97M-V. That, and its liking for H₃O⁺, were then allowed for in choosing those forms, the paths and the side wells. All structures are closed shells, so no path by way of radicals, or of the solid's own electrons and holes, was searched.", "structures_and_vibrations": "B3LYP-D4 in PySCF, in a C-PCM continuum of water with SMD's radii (but at least 2 Å for metals), then converged the lowest candidates, followed each saddle downhill to both its ends by relaxations in short steps, and gave the vibrations, by differences of its forces. Its basis is def2-SVP on H to F, and def2-TZVP on heavier atoms without the main groups' f functions, with diffuse functions on N, chalcogens and halogens. Every structure, vibration and energy here is from DFT or beyond. ", "energies": "Final energies are single points by PySCF, in the def2-TZVPD basis with density fitting, in SMD's continuum of water at 25 °C, with SMD18's radii for Br and I and at least 2 Å for each metal. Elements past Kr have def2's scalar-relativistic core potentials, and there is no other relativity, no spin–orbit coupling and no counterpoise correction. The second continuum is C-PCM, with 1.2 times the van der Waals radii (1.32 Å for H, and at least 2.4 Å for metals) and no surface tensions. The values in a vacuum are on the same structures. There most ions with two or more negative charges don't bind their last electrons, which only the basis holds in. CCSD(T) is a composite estimate of its basis limit in a vacuum, with ωB97M-V's solvation energy added: Hartree–Fock in quadruple zeta, MP2's correlation extrapolated from triple and quadruple zeta (both by PySCF), and Psi4's DLPNO-CCSD(T) less its local MP2 in triple zeta, with its normal cut-offs, but for a tight one on pairs and looser ones on triples. The bases are jun-cc-pV(n+d)Z for H, B to F and Al to Cl, cc-pwCVnZ for the d block, and aug-cc-pwCVnZ less its highest diffuse shell for the heavier p block, with core potentials from Cu on. The d block's outer cores and the heavier p block's d shells are correlated, and other cores are frozen. On 14 small reactions of ours, the local approximation was 0.014 eV (0.6% of their mean size) from canonical CCSD(T) on average, and at most 0.04 eV (3%), and bound every complex a little too weakly.", "charges_and_bond_orders": "Charges, Wiberg's bond orders (both in intrinsic atomic orbitals) and frontier levels are ωB97M-V's in SMD. Atoms are numbered by their lines in that point's own structure, and angles are in degrees.", "free_energies": "A free energy adds to each method's energy the zero-point and thermal terms of a rigid rotor and harmonic oscillator, with Grimme's free-rotor entropy for soft modes, at 1 mol/L. Each state is the lowest arrangement that was found for it, with no symmetry number or entropy of conformers, so values are for one bond. Changes of conformer and of hydrogen bonds, the moves of protons away from an intermediate's centre or within the reactants' and products' complexes, and a metal's uptake of water are all taken to be fast.", "barriers_and_rates": "The barrier is the largest rise in free energy along the path, from the separate reactants, their complex, or any intermediate that is reached before that rise's top. B3LYP-D4, with estimated thermal terms, judges which minima off the path are so reached. But where such a minimum seemed deep enough to raise the barrier, and its way in lay within about 30 kJ/mol of that top, ωB97M-V at 25 °C settles it for all methods. Every method's barrier is along the path that is lowest by ωB97M-V, which needn't be its own lowest. Rates are Eyring's, with no tunnelling or recrossing. The continuum is that of pure water at 25 °C at every temperature, which is a rough stand-in for a hot or concentrated bath, and its own entropy is counted in the energy. Bringing molecules together costs a gas's entropy here, so a barrier from the separate reactants probably grows too fast with temperature, by roughly 15 kJ/mol in 100 K, and these rates give no reliable activation energy."}, "known_errors": "These calculations missed their check against measurements, in every method. On 31 measured rates of molecules in water, ωB97M-V's barriers are 13 kJ/mol (17%) off on average, which is over a hundredfold in rate. It orders 49 of 53 clearly different pairs of molecules' rates rightly, but its differences are about as far off as the measured ones are large. Against 19 etch rates of Si, Ge and their compounds, each taken as one site's barrier, it's 27 kJ/mol (30%) off, and orders only 16 of 21 clear pairs rightly, so it doesn't predict selectivities. Its 22 activation energies are 30 kJ/mol (51%) too low on average. No molecule tested an oxidation, fluoride's attack on Si, or any bond of Si or Ge but Si–O, and nothing tested HfO₂, ZrO₂, a low-k film or any III–V compound but AlN. For metals, ωB97M-V's barriers are 15 kJ/mol (29%) too low on average for eight exchanges on dissolved Al and Ga. Against nine etch rates of metals' oxides they are 44 (54%) too low, and order only 8 of 14 clear pairs rightly. Water's own path also runs in such a bath, so a barrier above water's doesn't mean that this etchant slows the step. In our own tests, three new searches in place of the one, with an earlier and less thorough way of following them up, moved 102 barriers by 4 kJ/mol (6%) on average, 13 of them by over 10, and by at most 26. Converging and vibrating the structures again in a triple-zeta basis on every atom moved 21 smaller cases' barriers by 1.2 kJ/mol (1.4%) on average, and by at most 4. The forces leave out the grid's response. Adding it, on a finer grid, moved 34 structures' free energies by 0.3 kJ/mol on average (0.4% of a typical barrier), and by at most 3.", "separate_reactants": {"about": "The zero of every level is the cluster alone at 1 mol/L, and the etchant together with its waters at 1 mol/L, each in the continuum. Its metal has taken up no more water there, so the other levels include any that it then binds.", "cluster": {"centre": "Hf6", "centre's_charge": 1.9, "centre's_neighbours": [{"atoms": "Hf6–O5", "group": "O(Si), which leaves", "length_ang": 1.987, "bond_order": 0.79, "charge": -0.96, "hydrogen_bonds_accepted": 0}, {"atoms": "Hf6–O7", "group": "OH", "length_ang": 1.981, "bond_order": 0.89, "charge": -0.86, "hydrogen_bonds_accepted": 0, "angle_from_the_leaving_atom": 112}, {"atoms": "Hf6–O8", "group": "OH", "length_ang": 1.987, "bond_order": 0.88, "charge": -0.87, "hydrogen_bonds_accepted": 0, "angle_from_the_leaving_atom": 111}, {"atoms": "Hf6–O9", "group": "OH", "length_ang": 1.983, "bond_order": 0.88, "charge": -0.87, "hydrogen_bonds_accepted": 0, "angle_from_the_leaving_atom": 107}], "highest_filled_eV": -11.06, "lowest_empty_eV": 0.476, "imaginary_modes_counted_as_real_per_cm": ["8i"]}, "etchant_with_its_waters": {"molecules": "H₃O⁺ + 3 H₂O", "highest_filled_eV": -12.24, "imaginary_modes_counted_as_real_per_cm": ["30i"]}}, "mechanism": "hydrolysis, in which the metal's uptake of water isn't counted as a step of its own", "lowest_path_found": [{"point": "the reactants' complex", "molecules": "HfSiH₁₁O₉⁺ + 2 H₂O", "free_energy_at_25_C_kJ_per_mol": {"ωB97M-V": -65.5, "PBE0-D3(BJ)": -51.1, "r²SCAN-D4": -60.7, "LC-ωPBE-D3(BJ)": -57.3, "ωB97M-V in C-PCM": -84.5}, "energy_without_thermal_terms_by_ωB97M-V_kJ_per_mol": -153.8, "centre": "Hf6", "centre's_charge": 1.75, "centre's_neighbours": [{"atoms": "Hf6–O5", "group": "O(Si), which leaves", "length_ang": 2.0, "bond_order": 0.8, "charge": -0.93, "hydrogen_bonds_accepted": 0}, {"atoms": "Hf6–O7", "group": "OH", "length_ang": 1.984, "bond_order": 0.91, "charge": -0.84, "hydrogen_bonds_accepted": 0, "angle_from_the_leaving_atom": 101}, {"atoms": "Hf6–O8", "group": "OH₂", "length_ang": 2.272, "bond_order": 0.34, "charge": -0.71, "hydrogen_bonds_accepted": 0, "angle_from_the_leaving_atom": 95}, {"atoms": "Hf6–O9", "group": "OH", "length_ang": 2.002, "bond_order": 0.86, "charge": -0.86, "hydrogen_bonds_accepted": 0, "angle_from_the_leaving_atom": 101}, {"atoms": "Hf6–O12", "group": "OH₂", "length_ang": 2.259, "bond_order": 0.36, "charge": -0.71, "hydrogen_bonds_accepted": 0, "angle_from_the_leaving_atom": 86}, {"atoms": "Hf6–O13", "group": "OH₂", "length_ang": 2.292, "bond_order": 0.33, "charge": -0.69, "hydrogen_bonds_accepted": 0, "angle_from_the_leaving_atom": 164}]}, {"point": "saddle 1", "what": "Between the two ends of its descents, Hf6–O5 breaks.", "unstable_mode_per_cm": "61i", "that_mode_mostly_changes": ["O5–Hf6"], "free_energy_at_25_C_kJ_per_mol": {"ωB97M-V": -11.6, "PBE0-D3(BJ)": 8.2, "r²SCAN-D4": -8.4, "LC-ωPBE-D3(BJ)": -0.2, "ωB97M-V in C-PCM": -24.8}, "energy_without_thermal_terms_by_ωB97M-V_kJ_per_mol": -110.2, "centre": "Hf6", "centre's_charge": 1.78, "centre's_neighbours": [{"atoms": "Hf6–O5", "group": "OH(Si), which leaves", "length_ang": 2.772, "bond_order": 0.14, "charge": -0.88, "hydrogen_bonds_accepted": 0}, {"atoms": "Hf6–O7", "group": "OH", "length_ang": 2.002, "bond_order": 0.88, "charge": -0.84, "hydrogen_bonds_accepted": 0, "angle_from_the_leaving_atom": 159}, {"atoms": "Hf6–O8", "group": "OH₂", "length_ang": 2.295, "bond_order": 0.34, "charge": -0.68, "hydrogen_bonds_accepted": 0, "angle_from_the_leaving_atom": 129}, {"atoms": "Hf6–O9", "group": "OH", "length_ang": 2.039, "bond_order": 0.74, "charge": -0.84, "hydrogen_bonds_accepted": 1, "angle_from_the_leaving_atom": 78}, {"atoms": "Hf6–O11", "group": "OH₂", "length_ang": 2.334, "bond_order": 0.31, "charge": -0.7, "hydrogen_bonds_accepted": 0, "angle_from_the_leaving_atom": 61}, {"atoms": "Hf6–O12", "group": "OH₂", "length_ang": 2.257, "bond_order": 0.37, "charge": -0.69, "hydrogen_bonds_accepted": 0, "angle_from_the_leaving_atom": 78}, {"atoms": "Hf6–O13", "group": "OH", "length_ang": 2.035, "bond_order": 0.76, "charge": -0.83, "hydrogen_bonds_accepted": 1, "angle_from_the_leaving_atom": 70}]}, {"point": "the products' complex", "molecules": "HfH₉O₆⁺ + SiH₄O₄ + H₂O", "free_energy_at_25_C_kJ_per_mol": {"ωB97M-V": -44.3, "PBE0-D3(BJ)": -29.5, "r²SCAN-D4": -39.5, "LC-ωPBE-D3(BJ)": -36.8, "ωB97M-V in C-PCM": -61.9}, "energy_without_thermal_terms_by_ωB97M-V_kJ_per_mol": -125.9, "centre": "Hf6", "centre's_charge": 1.75, "centre's_neighbours": [{"atoms": "Hf6–O5", "group": "OH(Si), which leaves", "length_ang": 6.01, "bond_order": 0, "charge": -0.92, "hydrogen_bonds_accepted": 0}, {"atoms": "Hf6–O7", "group": "OH", "length_ang": 2.02, "bond_order": 0.79, "charge": -0.82, "hydrogen_bonds_accepted": 1}, {"atoms": "Hf6–O8", "group": "OH", "length_ang": 2.033, "bond_order": 0.76, "charge": -0.83, "hydrogen_bonds_accepted": 1}, {"atoms": "Hf6–O9", "group": "OH", "length_ang": 1.947, "bond_order": 1.0, "charge": -0.79, "hydrogen_bonds_accepted": 0}, {"atoms": "Hf6–O10", "group": "OH₂", "length_ang": 2.318, "bond_order": 0.31, "charge": -0.69, "hydrogen_bonds_accepted": 0}, {"atoms": "Hf6–O12", "group": "OH₂", "length_ang": 2.274, "bond_order": 0.35, "charge": -0.7, "hydrogen_bonds_accepted": 0}, {"atoms": "Hf6–O13", "group": "OH₂", "length_ang": 2.245, "bond_order": 0.38, "charge": -0.71, "hydrogen_bonds_accepted": 0}]}], "barrier": {"at_25_C_kJ_per_mol": {"ωB97M-V": 53.9, "PBE0-D3(BJ)": 59.3, "r²SCAN-D4": 52.3, "LC-ωPBE-D3(BJ)": 57.0, "ωB97M-V in C-PCM": 59.7}, "range_over_the_methods_kJ_per_mol": 7.4, "that_range_as_percent_of_ωB97M-V's_barrier": 14, "by_ωB97M-V_it_runs": "from the reactants' complex to saddle 1", "its_parts_by_ωB97M-V_kJ_per_mol": {"energy_in_a_vacuum": 52.6, "the_continuum": -9.0, "zero_point_energy": 3.7, "thermal_enthalpy": -5.1, "minus_T_times_entropy": 11.7}, "the_same_rise_by_the_structures'_B3LYP-D4_kJ_per_mol": 68.8}, "rates": [{"celsius": 25, "barrier_by_ωB97M-V_kJ_per_mol": 53.9, "log10_of_the_rate_per_second_with_1_mol_per_L_of_etchant": {"ωB97M-V": 3.4, "PBE0-D3(BJ)": 2.4, "r²SCAN-D4": 3.6, "LC-ωPBE-D3(BJ)": 2.8, "ωB97M-V in C-PCM": 2.3}}, {"celsius": 80, "barrier_by_ωB97M-V_kJ_per_mol": 55.7, "log10_of_the_rate_per_second_with_1_mol_per_L_of_etchant": {"ωB97M-V": 4.6, "PBE0-D3(BJ)": 3.8, "r²SCAN-D4": 4.9, "LC-ωPBE-D3(BJ)": 4.2, "ωB97M-V in C-PCM": 3.8}}, {"celsius": 160, "barrier_by_ωB97M-V_kJ_per_mol": 58.6, "log10_of_the_rate_per_second_with_1_mol_per_L_of_etchant": {"ωB97M-V": 5.9, "PBE0-D3(BJ)": 5.2, "r²SCAN-D4": 6.1, "LC-ωPBE-D3(BJ)": 5.5, "ωB97M-V in C-PCM": 5.2}}], "net_reaction": {"about": "That bond's reaction with the neutral reagent, between separate molecules in the continuum with no explicit water, each at 1 mol/L but for water, which is pure. Against eight measured equilibria, ωB97M-V's net reactions are 28 kJ/mol (109%) too favourable for the four in which HF replaces a borate's OH, and 6 (47%) off on average for the rest.", "smiles": "O + O[Si](O)(O)[O][Hf]([OH])([OH])[OH] >> O[Si](O)(O)O + [OH][Hf]([OH])([OH])[OH]", "free_energy_at_25_C_kJ_per_mol": {"ωB97M-V": 15.2, "PBE0-D3(BJ)": 15.4, "r²SCAN-D4": 13.2, "LC-ωPBE-D3(BJ)": 17.0, "CCSD(T)": 17.6, "ωB97M-V in C-PCM": 15.5}, "energy_without_thermal_terms_by_ωB97M-V_kJ_per_mol": 33.4}, "starts_in_the_search": 12381, "series": ["M(OH)₃–OSi(OH)₃, in which what changes is the element M", "Hf(OH)₃–OSi(OH)₃ with each etchant"], "structures_ang": {"the separate cluster": ["O -0.300 -2.809 -0.740", "Si 0.590 -1.443 -0.924", "O 2.112 -1.805 -0.427", "O 0.526 -1.087 -2.529", "O 0.088 -0.215 -0.023", "Hf -0.553 1.296 1.098", "O 0.951 2.336 1.858", "O -1.568 0.622 2.669", "O -1.733 2.408 -0.042", "H -1.202 -2.825 -1.094", "H 2.586 -2.518 -0.880", "H 0.866 -0.228 -2.821", "H 1.786 2.543 1.414", "H -2.503 0.371 2.677", "H -1.649 3.352 -0.239"], "the reactants' complex": ["O 0.647 3.028 0.199", "Si 0.488 2.128 -1.157", "O 1.434 2.929 -2.230", "O -1.095 2.099 -1.663", "O 0.887 0.588 -0.952", "Hf 1.087 -1.297 -0.313", "O 3.063 -1.436 -0.207", "O -1.140 -1.622 0.000", "O 0.841 -2.294 -2.031", "O -0.792 1.609 2.089", "O -2.513 0.642 0.204", "O 0.837 -0.450 1.767", "O 1.062 -3.211 0.947", "H 0.171 2.672 0.984", "H 1.510 2.582 -3.131", "H -1.508 2.947 -1.888", "H 3.691 -2.155 -0.059", "H -1.582 -2.196 -0.646", "H 0.005 -2.475 -2.481", "H -1.709 -0.801 0.090", "H -1.092 1.882 2.970", "H -1.592 1.324 1.586", "H -3.481 0.635 0.150", "H -2.190 1.191 -0.549", "H 0.223 0.320 1.957", "H 0.763 -1.065 2.514", "H 1.756 -3.873 0.791", "H 0.230 -3.702 1.058"], "saddle 1": ["O -2.772 -1.223 -2.672", "Si -1.940 -0.165 -1.751", "O -1.338 1.026 -2.685", "O -2.981 0.309 -0.588", "O -0.619 -0.813 -0.985", "Hf 0.782 0.929 0.656", "O 1.094 2.414 1.961", "O 3.040 1.005 1.062", "O 0.434 2.084 -0.987", "O -0.880 -2.709 0.922", "O 1.949 -0.316 -0.937", "O 1.040 -1.029 1.749", "O -1.143 0.789 1.298", "H -2.408 -1.487 -3.531", "H -0.633 1.541 -2.202", "H -2.478 0.556 0.237", "H 0.322 2.906 2.278", "H 3.329 1.437 1.883", "H 0.162 2.999 -0.817", "H 3.618 0.238 0.920", "H -0.665 -3.634 0.721", "H -1.716 -2.733 1.416", "H 2.469 0.197 -1.577", "H 1.228 -0.746 -1.440", "H 1.907 -1.465 1.715", "H 0.359 -1.728 1.557", "H -1.381 1.182 2.150", "H -0.781 -1.562 -0.355"], "the products' complex": ["O 2.567 1.136 1.792", "Si 2.031 -0.258 2.444", "O 0.504 -0.161 2.993", "O 2.020 -1.465 1.307", "O 3.039 -0.730 3.638", "Hf -0.727 1.089 -0.678", "O -1.184 0.996 1.288", "O 1.157 1.789 -0.367", "O -1.673 2.689 -1.260", "O -0.141 0.731 -2.891", "O -1.938 -2.724 -1.081", "O -2.556 -0.108 -1.305", "O 0.095 -0.997 -0.576", "H 2.070 1.449 0.980", "H -0.169 0.273 2.393", "H 2.853 -1.678 0.857", "H -1.780 1.617 1.731", "H 1.746 2.034 -1.095", "H -2.265 3.285 -1.728", "H -1.908 -3.302 -1.860", "H 0.601 0.131 -3.075", "H -0.008 1.511 -3.455", "H -2.349 -3.253 -0.378", "H 3.258 -0.107 4.347", "H -2.503 -1.098 -1.300", "H -3.027 0.155 -2.111", "H 0.797 -1.237 0.080", "H -0.509 -1.769 -0.690"]}, "run_times": ["search by a learned potential (OrbMol-v2) plus a model of solvation (28 atoms): 650 s on 32 vCPUs (AMD EPYC).", "convergence of saddles, with the descents to their ends, by B3LYP-D4 in C-PCM water, in PySCF, 2 runs (28 atoms): 278 to 960 s each on 16 vCPUs (AMD EPYC, Intel Xeon).", "relaxation of the lowest candidates by B3LYP-D4 in C-PCM water, in PySCF, 2 runs (28 atoms): 511 to 736 s each on 16 vCPUs (AMD EPYC, Intel Xeon).", "search by a learned potential (OrbMol-v2) plus a model of solvation, 5 runs (13 to 28 atoms): 116 to 922 s each on 16 vCPUs (AMD EPYC, Intel Xeon).", "vibrations by B3LYP-D4 in C-PCM water, in PySCF, 4 runs (28 atoms): 770 to 893 s each on 32 vCPUs (AMD EPYC).", "def2-TZVPD single points in PySCF, in four functionals in SMD water, and in ωB97M-V also in C-PCM and a vacuum, 4 runs (28 atoms): 720 to 1,185 s each on 8 vCPUs (AMD EPYC, Intel Xeon).", "relaxation of the lowest candidates by B3LYP-D4 in C-PCM water, in PySCF (15 atoms): 341 s on 8 vCPUs (AMD EPYC).", "vibrations by B3LYP-D4 in C-PCM water, in PySCF (15 atoms): 235 s on 16 vCPUs (AMD EPYC).", "relaxation of the lowest candidates by B3LYP-D4 in C-PCM water, in PySCF, 4 runs (3 to 13 atoms): 17 to 189 s each on 4 vCPUs (AMD EPYC).", "vibrations by B3LYP-D4 in C-PCM water, in PySCF, 4 runs (3 to 13 atoms): 7 to 174 s each on 4 vCPUs (AMD EPYC, Intel Xeon).", "search by a learned potential (OrbMol-v2) plus a model of solvation, 3 runs (3 to 9 atoms): 10 to 290 s each on 4 vCPUs (AMD EPYC).", "def2-TZVPD single points in PySCF, in four functionals in SMD water, and in ωB97M-V also in C-PCM and a vacuum, 5 runs (3 to 15 atoms): 18 to 438 s each on 4 vCPUs (AMD EPYC, Intel Xeon)."]}